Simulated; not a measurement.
{"formula": "AlAm3O6", "space_group": "Cmc2_1", "property": "band gap", "method": {"name": "HSE06, without phonons or spin–orbit coupling", "program": "our DFT code", "known_error": "We have no test on such magnets, and in our tests on four magnetic dioxides of actinides HSE06 missed the measured gap by 0.3 eV on average."}, "notes": ["The least direct gap is taken within one spin.", "With americium this gap may depend on the code: in our one test, of its diiodide, VASP's was 0.4 eV narrower than our DFT code's.", "HSE06's band edges were sought on its k-mesh, at points where the ground state's bands lie at or near their edges, and where its own levels pointed to a narrower gap. So a place that symmetry doesn't fix is usually taken from those bands, and is only rough.", "HSE06 with spin–orbit coupling isn't set up here for magnets.", "Spin–orbit coupling, which is left out, splits a partly filled f shell, and may change this gap markedly.", "Coordinates of k are in the reciprocal axes of the conventional cell.", "The remaining notes are on the crystal's structure and ground state.", "Nearly all the compounds of Am from which the hull is built are copies of like elements' compounds, so a missing competing phase is likelier than usual.", "A partly filled 5f shell has several states in r²SCAN, and a calculation can end in one that is up to 0.1 eV per atom above the lowest, with another gap and another ranking of the magnetic orders. In our tests against measurement, r²SCAN bound trivalent americium too weakly, by about 0.8 eV for each Am atom, and tetravalent by 0.4. So it can make americium divalent where it really isn't.", "The ground state's moments on americium are the spins alone, without the orbital moments that spin–orbit coupling brings. In trivalent americium, the usual kind, the orbital moment cancels the spin, so americium may really have no moment.", "r²SCAN puts the filled 5f levels of americium too high and the empty ones too low, so the real gap may be much wider than r²SCAN's, as it was by 1.5 to 2 eV in our tests of three dioxides.", "The ground state's two gaps alone don't show whether spin–orbit coupling has inverted the bands.", "r²SCAN can choose the wrong magnetic order, or give one to a crystal that really has none."], "values": {"band_gap_eV": 2.63, "gap_type": "indirect", "valence_top_at": "zone-boundary point k = (0, 1, 0)", "conduction_bottom_at": "near k = (0, 0, 0.46)", "least_direct_gap_eV": 2.77, "least_direct_gap_at": "zone-boundary point k = (0, 1, 0)", "band_gap_with_spin_orbit_eV": null}, "structure": {"cell": {"a": 9.104, "b": 11.45, "c": 5.5}, "sites": [["Al", "4a", 0, 0.1928, 0], ["Am", "4a", 0, 0.3926, 0.4216], ["Am", "8b", 0.1915, 0.1061, 0.4585], ["O", "4a", 0, 0.0478, 0.1138], ["O", "4a", 0, 0.2125, 0.682], ["O", "8b", 0.1482, 0.2603, 0.1591], ["O", "8b", 0.1591, 0.4853, 0.6923]], "relaxed_in": "r²SCAN", "starting_structure": "a guess, made by putting other elements into another crystal's structure, with its cell estimated from like compounds, by learned potentials and a fit to DFT's volumes"}, "ground_state": {"method": "r²SCAN", "program": "our DFT code", "energy_above_hull_meV_per_atom": 20, "band_gap_eV": 0.25, "band_gap_with_spin_orbit_eV": 0.05, "magnetic_order": "ferromagnetic"}, "notes_on_the_results": {"notes": ["Both edges belong to the majority spin."]}, "run_times": {"this_property": ["Our DFT code, HSE06 single point with band energies, 2 runs (20 atoms, 36 k-points, bands at 9 k-points, spin-polarised): 9.3 to 13 min each on 16 vCPUs (Intel Xeon).", "Our DFT code, PBEsol+U single point, 2 runs (20 atoms, 8 k-points, spin-polarised): 27 to 39 s each on 4 vCPUs (Intel Xeon).", "Our DFT code, PBEsol+U search for the lowest filling of the orbitals (20 atoms, 8 k-points, spin-polarised, light settings): 1.9 min on 4 vCPUs (Intel Xeon).", "Together these used 6.1 vCPU-hours."]}}